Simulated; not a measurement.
{"formula": "Cs3PuSb2Te6", "space_group": "C2/m", "property": "Mössbauer parameters", "of": {"nucleus": "121Sb"}, "method": {"name": "r²SCAN+rVV10", "program": "dft", "known_error": "In our tests its isomer shifts missed 16 measured ones by 0.5 mm/s on average, and its quadrupole couplings missed 83 measured ones of various elements, three of them Sb's, by 10% in the median."}, "notes": ["The parameters are for atoms at rest. Velocities are for the γ ray of 37.13 keV. The coupling is eQVzz, for the ground level's tabulated quadrupole moment Q of −543 mb (Stone, IAEA, INDC(NDS)-0833, 2021).", "The hyperfine field rests on the calculated magnetic order, leaves out its orbital and dipolar parts, and isn't given as a value. At Sb in Pd₂MnSb it was 15% too large (Phys. Rev. C 13, OSTI 7362589).", "The isomer shift is against InSb, from the density at the nucleus by a straight line that is fitted to the measured shifts of 16 sites. In our tests that line put InSb itself at +0.47 mm/s, and not at zero. How well it ranks similar crystals hasn't been tested.", "Spin–orbit coupling is left out, which can move the gradients at and beside Pu, Sb and Te. In our tests it moved some heavy elements' by next to nothing, and Bi's in Bi₂Se₃ by over half.", "The gradients are those of the magnetic state, whose order, uneven filling of the orbitals or slight distortion can give a site a gradient or an asymmetry that the structure's symmetry forbids.", "The remaining notes are on the crystal's structure and ground state.", "A partly filled 5f shell has several states in r²SCAN, and a calculation can end in one that is up to 0.1 eV per atom above the lowest, with another gap and another ranking of the magnetic orders.", "With moments on an open 5f shell, the gap in r²SCAN+rVV10 was typically one to two thirds of HSE06's in our tests, both without spin–orbit coupling, which may narrow them.", "r²SCAN+rVV10 can choose the wrong magnetic order, or give one to a crystal that really has none."], "caution": "The crystal's structure or ground state is in some doubt; see the notes after the results.", "values": {"sites": {"Sb": {"isomer_shift_mm_per_s": -7.21, "quadrupole_coupling_mm_per_s": 0.88, "Vzz_1e21_V_per_m2": -2.01, "asymmetry": 0.17, "Vzz_axis": "at 53° to its shortest bond (to Te)", "contact_hyperfine_field_T": null}}}, "structure": {"cell": {"a": 7.889, "b": 13.661, "c": 9.211, "beta": 106.51}, "sites": [["Cs", "2a", 0, 0, 0], ["Cs", "4g", 0, 0.3357, 0], ["Pu", "2d", 0, 0.5, 0.5], ["Sb", "4h", 0, 0.1667, 0.5], ["Te", "4i", 0.2235, 0, 0.689], ["Te", "8j", 0.2335, 0.3302, 0.6912]], "relaxed_in": "r²SCAN+rVV10", "starting_structure": "a calculated one from the Alexandria database"}, "ground_state": {"method": "r²SCAN+rVV10", "program": "dft", "energy_above_hull_meV_per_atom": 19, "magnetic_order": "antiferromagnetic"}, "notes_on_the_results": {"notes": ["At Sb the calculation gives a contact hyperfine field of size 2.2 T.", "By Löwdin's projections, Sb's valence shell holds 1.96 s and 2.57 p electrons, of which the p orbital along the axis of Vzz holds 0.87 electrons, and the two across it 0.85 each on average. These counts move charge from anions to cations, so they compare only between sites with like neighbours, and to about 0.03 electron. In our tests an imbalance of under 0.2 electron followed the gradient poorly. In a few test crystals an s electron was worth about −19 mm/s of shift, and a p electron +1.", "The remaining notes are on the crystal's structure and ground state.", "The ground state's moments on plutonium are the spins alone, without the orbital moments that spin–orbit coupling brings. The real moments on plutonium, and their order, may be quite different, or they may vanish."]}, "run_times": {"this_property": ["r²SCAN+rVV10 single point with electric field gradients (24 atoms, 72 k-points, spin-polarised): 5.5 min on 32 vCPUs (AMD EPYC).", "r²SCAN+rVV10 single point (24 atoms, 72 k-points, spin-polarised): 6.1 min on 16 vCPUs (AMD EPYC).", "Together these used 4.6 vCPU-hours."]}}